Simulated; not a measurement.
{"material": "Cmcm V₂B₃(010) on Pm-3n V₃Sn(100)", "family": "joints between two conductors", "design": {"substrate": "V3Sn", "film": "V2B3", "fit": 1}, "method": "One abrupt interface between two stoichiometric slabs in vacuum, at 0 K, with the film strained to the substrate. Indices are on the axes of each space group's standard setting. Each crystal was relaxed beforehand in r²SCAN+rVV10 in VASP. The learned potential PET-MAD ranked its faces and endings, and with D3 chose the arrangement, and but for magnetic metals and some other magnets set the film's thinning and inner displacements and each slab's far face, which DFT holds as they are. r²SCAN+rVV10 in our DFT code (PAW, 480 eV, dipole correction) relaxed up to 6 Å on each side of the interface, and the same atoms of each slab alone, for up to three pairs of endings. The values are those of the pair with the highest work of separation less the cost of its two cuts, which is the potential's less what the bare slabs gain in DFT.", "check_against_measurements": {"summary": "The works were compared with published values for 30 pairs. The 6 pairs of solid elements, whose values rest on estimated surface energies, were 0.27 J/m² off (root mean square), but the 24 of a metal on a carbide, nitride or boride, mostly measured as liquid drops and then raised by 28% (the median by which the solid metals' calculated surface energies exceed their liquids' measured surface tensions), were 1.3 J/m² too high on average, and their differences hardly beat predicting none (1.15 against 1.26 J/m²). The work functions of 41 faces, nearly all of elements, were 0.31 eV off, and 0.11 eV too low on average. Works between other compounds, and the distance, are unchecked. About a fifth of the library was added after this comparison: most of its magnets, ordered alloys and semimetals, every crystal of over 24 atoms, and those with Pr, Nd or a noble gas.", "properties": {"work of separation": {"bar": "missed, with an error in a change of 1.18 J/m², against a bar of 0.45 and 1.44 for predicting no change", "least_change_taken_as_resolved": "1.45 J/m²"}, "contact potential": {"bar": "missed, with an error in a change of 0.41 eV, against a bar of 0.30 and 0.82 for predicting no change", "least_change_taken_as_resolved": "0.45 eV"}}}, "warnings": ["Nothing tests how far the two crystals would react in time, or whether this interface could be grown. Other faces, endings or oxygen contents can give very different values."], "substrate": {"formula": "V3Sn", "space_group": "Pm-3n", "lattice_lengths_A": [4.928, 4.928, 4.928], "face": "(100)", "cells_in_the_ending": 1, "outer_planes_before_relaxing": "V, V₂Sn at 1.2 Å, V at 2.5 Å", "on_the_relaxed_bare_face": "each element's outermost atom lies at a depth of 0.0 Å for V and 0.7 Å for Sn", "bare_work_function_eV": 3.72}, "film": {"formula": "V2B3", "space_group": "Cmcm", "lattice_lengths_A": [3.02, 18.328, 2.968], "face": "(010)", "cells_in_the_ending": 1, "outer_planes_before_relaxing": "V, B at 0.7 Å, B at 1.6 Å, V at 2.5 Å", "on_the_relaxed_bare_face": "each element's outermost atom lies at a depth of 0.0 Å for V and 0.5 Å for B", "note": "The lattice lengths are the unstrained crystal's, and the bare levels the strained film's.", "bare_work_function_eV": 3.84}, "fit": "5 cells of V₂B₃(010) on 2 of V₃Sn(100), with [201] along [011], in 48.6 Å² and 140 atoms; the film is strained by +5.0% and +3.2% in the plane and −1.2% along its normal", "values": {"work_of_separation_J_per_m2": 4.71, "shortest_distance_across_A": 2.21, "contact_potential_eV": 0.13}, "standard_errors": {}, "definitions": {"work_of_separation_J_per_m2": "The energy to part the interface into two relaxed slabs, with the film still strained.", "shortest_distance_across_A": "The shortest distance between an atom of the substrate and one of the film.", "contact_potential_eV": "The film's work function less the substrate's, on the bare faces that join."}, "search": ["the learned potential PET-MAD, with D3's dispersion, relaxed 32 placings of 2 pairs of endings, and has a work of separation of 5.23 J/m² for this one", "V₃Sn ends, before relaxing and in one cell of its face, in V, V₂Sn at 1.2 Å, V at 2.5 Å", "V₂B₃ ends, before relaxing and in one cell of its face, in V, B at 0.7 Å, B at 1.6 Å, V at 2.5 Å"], "other_endings": ["in the same DFT with V₃Sn ending in V₂Sn, V at 1.2 Å, V₂Sn at 2.5 Å, which ranks 0.84 J/m² behind: contact potential −0.66 eV and work of separation 3.99 J/m², with a bare work function of 4.50 eV for V₃Sn and B–V nearest across (its joined cell's furthest atom, of V, moved 1.09 Å)"], "bonding": "shortest distance across 2.21 Å (B–V, the film's atom first); contacts within 1.17 times their covalent radii and 0.7 Å of both atoms' shortest: B–V 8.2 per nm² at 2.21–2.34 Å, V–V 37.1 per nm² at 2.57–3.00 Å, V–Sn 10.3 per nm² at 2.77–3.01 Å", "structure": {"cell_A": [[4.928, 4.928, 0.0], [-4.928, 4.928, 0.0], [0.0, 0.0, 43.2]], "symbols": "V V Sn V V V Sn V V V Sn V V V Sn V V V Sn V V V Sn V V V Sn V V V Sn V V V Sn V V V Sn V V B B V B B V B B V V B B V B B V B B V V B B V B B V B B V V B B V B B V B B V V B B V B B V B B V V B B V B B V B B V V B B V B B V B B V V B B V B B V B B V V B B V B B V B B V V B B V B B V B B V", "substrate_atoms": 40, "positions_from_the_learned_potential_A": [[-3.98, 4.91, 7.42], [-0.96, 4.91, 7.42], [-2.47, 7.37, 7.21], [-0.0, 2.45, 8.54], [-2.47, 6.18, 9.78], [2.46, 3.66, 9.77], [-0.0, 9.84, 9.91], [-0.0, 2.45, 11.02], [-3.7, 4.93, 12.28], [-1.23, 4.93, 12.28], [2.46, 2.46, 12.28], [0.01, 2.53, 13.55], [-2.47, 6.1, 14.6], [2.45, 3.75, 14.61], [-0.0, 9.85, 14.59], [-0.1, 2.37, 15.98], [-3.59, 4.81, 16.85], [-1.32, 5.2, 17.98], [-2.46, 7.39, 16.94], [0.35, 1.48, 18.22], [0.95, 4.91, 7.42], [3.97, 4.91, 7.42], [2.46, 7.37, 7.21], [-0.0, 7.38, 8.54], [2.46, 6.18, 9.78], [-2.47, 3.66, 9.77], [-0.0, 4.91, 9.91], [-0.0, 7.38, 11.02], [1.23, 4.93, 12.28], [3.7, 4.93, 12.28], [2.46, 7.39, 12.28], [-0.01, 7.31, 13.55], [2.46, 6.21, 14.81], [-2.47, 3.63, 14.81], [-0.01, 4.92, 15.02], [0.12, 7.47, 15.98], [1.33, 4.65, 17.97], [3.59, 5.04, 16.85], [-2.46, 2.46, 17.7], [-0.34, 8.37, 18.23], [0.5, 1.48, 35.99], [-0.48, 3.44, 35.51], [-4.92, 4.93, 34.56], [-0.98, 1.97, 33.68], [-4.92, 4.93, 32.83], [-0.49, 3.45, 32.01], [0.5, 1.48, 31.15], [3.46, 5.42, 30.29], [-4.92, 4.93, 29.36], [-0.98, 1.97, 28.73], [-4.92, 4.93, 27.08], [-0.98, 1.97, 26.44], [0.5, 1.48, 25.51], [3.45, 5.42, 24.65], [0.5, 1.48, 23.8], [-0.98, 1.97, 22.99], [0.98, 2.96, 22.12], [-0.98, 1.97, 21.27], [0.5, 1.47, 20.41], [-0.48, 3.45, 19.69], [-0.48, 8.37, 35.99], [3.46, 5.41, 35.51], [-0.98, 6.9, 34.56], [2.96, 3.94, 33.68], [-0.98, 6.9, 32.83], [3.45, 5.42, 32.01], [-0.49, 8.38, 31.15], [-2.46, 7.39, 30.29], [-0.98, 6.9, 29.36], [2.96, 3.94, 28.73], [-0.98, 6.9, 27.08], [2.96, 3.94, 26.44], [-0.49, 8.38, 25.51], [-2.46, 7.39, 24.65], [-0.49, 8.38, 23.8], [2.95, 3.94, 22.97], [-4.92, 4.93, 22.13], [2.94, 3.94, 21.26], [-0.49, 8.39, 20.41], [3.43, 5.42, 19.71], [-1.47, 5.42, 35.99], [-2.45, 7.39, 35.51], [-1.96, 3.94, 34.56], [-2.95, 5.91, 33.68], [-1.97, 3.94, 32.83], [-2.46, 7.39, 32.01], [-1.47, 5.42, 31.15], [-3.44, 4.43, 30.29], [-1.96, 3.94, 29.36], [-2.95, 5.91, 28.73], [-1.96, 3.94, 27.08], [-2.95, 5.91, 26.44], [-1.47, 5.42, 25.51], [-3.44, 4.43, 24.65], [-1.47, 5.42, 23.8], [-2.94, 5.91, 22.97], [-0.97, 6.9, 22.12], [-2.93, 5.91, 21.26], [-1.46, 5.42, 20.3], [-2.46, 7.39, 19.7], [-2.46, 2.46, 35.99], [-3.44, 4.43, 35.51], [1.98, 5.91, 34.56], [0.99, 7.88, 33.68], [1.98, 5.91, 32.83], [-3.44, 4.43, 32.01], [-2.46, 2.46, 31.15], [0.5, 6.41, 30.29], [1.98, 5.91, 29.36], [0.99, 7.88, 28.73], [1.98, 5.91, 27.08], [0.99, 7.88, 26.44], [-2.46, 2.46, 25.51], [0.5, 6.4, 24.65], [-2.46, 2.46, 23.81], [0.99, 7.88, 22.99], [-1.96, 3.94, 22.13], [0.99, 7.88, 21.27], [-2.46, 2.46, 20.43], [-3.42, 4.44, 19.71], [1.49, 4.43, 35.99], [0.5, 6.4, 35.51], [0.99, 2.96, 34.56], [0.0, 4.93, 33.68], [0.99, 2.95, 32.83], [0.5, 6.41, 32.01], [1.48, 4.43, 31.15], [-0.49, 3.45, 30.29], [0.99, 2.96, 29.36], [0.01, 4.93, 28.73], [0.99, 2.96, 27.08], [0.01, 4.93, 26.44], [1.48, 4.43, 25.51], [-0.49, 3.45, 24.65], [1.48, 4.43, 23.8], [0.01, 4.93, 22.97], [1.97, 5.92, 22.13], [0.01, 4.93, 21.24], [1.47, 4.43, 20.3], [0.49, 6.41, 19.69]], "relaxed_positions_A": [[-3.98, 4.91, 7.42], [-0.96, 4.91, 7.42], [-2.47, 7.37, 7.21], [-0.0, 2.45, 8.54], [-2.47, 6.18, 9.78], [2.46, 3.66, 9.77], [-0.0, 9.84, 9.91], [-0.0, 2.45, 11.02], [-3.7, 4.93, 12.28], [-1.23, 4.93, 12.28], [2.46, 2.46, 12.28], [0.0, 2.53, 13.56], [-2.47, 6.11, 14.64], [2.47, 3.74, 14.64], [0.0, 9.85, 14.59], [-0.08, 2.37, 16.0], [-3.58, 4.81, 16.86], [-1.35, 5.2, 18.03], [-2.46, 7.39, 16.98], [0.33, 1.48, 18.24], [0.95, 4.91, 7.42], [3.97, 4.91, 7.42], [2.46, 7.37, 7.21], [-0.0, 7.38, 8.54], [2.46, 6.18, 9.78], [-2.47, 3.66, 9.77], [-0.0, 4.91, 9.91], [-0.0, 7.38, 11.02], [1.23, 4.93, 12.28], [3.7, 4.93, 12.28], [2.46, 7.39, 12.28], [-0.0, 7.31, 13.56], [2.47, 6.21, 14.81], [-2.47, 3.63, 14.82], [-0.0, 4.92, 15.01], [0.09, 7.47, 16.0], [1.36, 4.65, 18.03], [3.59, 5.04, 16.86], [-2.46, 2.46, 17.7], [-0.32, 8.37, 18.24], [0.5, 1.48, 36.07], [-0.48, 3.44, 35.58], [-4.92, 4.93, 34.64], [-0.98, 1.97, 33.75], [-4.92, 4.93, 32.91], [-0.49, 3.45, 32.08], [0.5, 1.48, 31.22], [3.45, 5.42, 30.36], [-4.92, 4.93, 29.44], [-0.98, 1.97, 28.8], [-4.92, 4.93, 27.15], [-0.98, 1.97, 26.52], [0.5, 1.48, 25.59], [3.45, 5.42, 24.73], [0.5, 1.48, 23.87], [-0.98, 1.97, 23.04], [0.99, 2.96, 22.17], [-0.98, 1.97, 21.32], [0.51, 1.47, 20.45], [-0.48, 3.45, 19.74], [-0.49, 8.37, 36.07], [3.46, 5.41, 35.58], [-0.98, 6.9, 34.64], [2.96, 3.94, 33.75], [-0.98, 6.9, 32.91], [3.45, 5.42, 32.08], [-0.49, 8.38, 31.22], [-2.46, 7.39, 30.36], [-0.98, 6.9, 29.44], [2.96, 3.94, 28.8], [-0.98, 6.9, 27.15], [2.96, 3.94, 26.52], [-0.49, 8.38, 25.59], [-2.46, 7.39, 24.73], [-0.49, 8.37, 23.87], [2.96, 3.94, 23.03], [-4.92, 4.93, 22.17], [2.94, 3.94, 21.3], [-0.5, 8.39, 20.45], [3.42, 5.42, 19.74], [-1.47, 5.42, 36.07], [-2.46, 7.39, 35.58], [-1.96, 3.94, 34.64], [-2.95, 5.91, 33.75], [-1.97, 3.94, 32.91], [-2.46, 7.39, 32.08], [-1.47, 5.42, 31.22], [-3.44, 4.43, 30.36], [-1.97, 3.94, 29.44], [-2.95, 5.91, 28.8], [-1.97, 3.94, 27.15], [-2.95, 5.91, 26.52], [-1.47, 5.42, 25.59], [-3.44, 4.43, 24.73], [-1.47, 5.42, 23.87], [-2.95, 5.91, 23.03], [-0.98, 6.89, 22.17], [-2.93, 5.91, 21.3], [-1.46, 5.42, 20.36], [-2.46, 7.39, 19.75], [-2.46, 2.46, 36.07], [-3.44, 4.43, 35.58], [1.98, 5.91, 34.64], [0.99, 7.88, 33.75], [1.98, 5.91, 32.91], [-3.44, 4.43, 32.08], [-2.46, 2.46, 31.22], [0.5, 6.4, 30.36], [1.98, 5.91, 29.44], [0.99, 7.88, 28.8], [1.98, 5.91, 27.15], [0.99, 7.88, 26.52], [-2.46, 2.46, 25.59], [0.5, 6.4, 24.73], [-2.46, 2.46, 23.88], [0.99, 7.88, 23.04], [-1.96, 3.94, 22.18], [0.99, 7.88, 21.32], [-2.46, 2.46, 20.48], [-3.41, 4.43, 19.74], [1.49, 4.43, 36.07], [0.5, 6.4, 35.58], [0.99, 2.95, 34.64], [0.0, 4.93, 33.75], [0.99, 2.95, 32.91], [0.5, 6.4, 32.08], [1.48, 4.43, 31.22], [-0.49, 3.45, 30.36], [0.99, 2.95, 29.44], [0.0, 4.93, 28.8], [0.99, 2.96, 27.15], [0.0, 4.93, 26.52], [1.48, 4.43, 25.59], [-0.49, 3.45, 24.73], [1.48, 4.43, 23.87], [0.0, 4.93, 23.02], [1.97, 5.91, 22.18], [0.0, 4.93, 21.29], [1.47, 4.43, 20.36], [0.49, 6.41, 19.74]], "largest_force_eV_per_A": 0.037}, "run_times": ["structure search with the learned potential PET-MAD and D3 (140 atoms): 283 s on 16 vCPUs (AMD EPYC).", "r²SCAN+rVV10 relaxation of a slab in our DFT code, 5 runs (40 to 140 atoms): 25 to 144 s each on 16 vCPUs (AMD EPYC).", "r²SCAN+rVV10 single point of a slab in our DFT code, 2 runs (140 atoms): 139 to 155 s each on 60 vCPUs (AMD EPYC).", "r²SCAN+rVV10 single point of a slab in our DFT code, 3 runs (40 to 100 atoms): 60 to 134 s each on 16 vCPUs (AMD EPYC)."]}